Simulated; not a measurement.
{"formula": "RbLuMgTe3", "space_group": "P2_1/m", "property": "electric field gradients and quadrupole couplings", "method": {"name": "r²SCAN+rVV10", "program": "dft", "known_error": "In our tests on 74 crystals, 83 quadrupole couplings of various elements lay typically 10% from the measured ones, and within 25% four times in five, though small ones can be far off."}, "notes": ["The gradients are for atoms at rest. Vzz is the tensor's principal value of largest size. A coupling is the size of eQVzz/h, for the isotope's tabulated quadrupole moment Q (Stone, IAEA, INDC(NDS)-0833, 2021). A site's number counts its element's sites in the structure's order.", "Spin–orbit coupling is left out, which can move the gradients at and beside Lu and Te. In our tests it moved some heavy elements' by next to nothing, and Bi's in Bi₂Se₃ by over half.", "The remaining notes are on the crystal's structure and ground state.", "The gap in r²SCAN+rVV10 is typically 20 to 30% too narrow, by our tests.", "With spin–orbit coupling a gap in r²SCAN+rVV10 is usually too narrow, so it needn't be nearer the real one than the gap without."], "caution": "Some of these results are doubtful; see the notes after them.", "structure": {"cell": {"a": 9.627, "b": 4.442, "c": 10.608, "beta": 108.8}, "sites": [["Rb", "2e", 0.2149, 0.25, 0.2446], ["Lu", "2e", 0.6694, 0.25, 0.132], ["Mg", "2e", 0.0841, 0.25, 0.6119], ["Te", "2e", 0.1144, 0.25, 0.8752], ["Te", "2e", 0.5312, 0.25, 0.8385], ["Te", "2e", 0.7807, 0.25, 0.4561]], "relaxed_in": "r²SCAN+rVV10", "starting_structure": "a calculated one from the Open Quantum Materials Database"}, "values": {"sites": {"Rb": {"Vzz_1e21_V_per_m2": -1.05, "asymmetry": 0.42, "isotope": "87Rb", "quadrupole_coupling_size_MHz": 3.39, "highest_NQR_line_MHz": 1.74}, "Lu": {"Vzz_1e21_V_per_m2": 5.61, "asymmetry": 0.24, "isotope": "175Lu", "quadrupole_coupling_size_MHz": 474, "highest_NQR_line_MHz": 101}, "Mg": {"Vzz_1e21_V_per_m2": -0.7, "asymmetry": 0.61, "Vzz_axis": "towards a neighbouring Te", "isotope": "25Mg", "quadrupole_coupling_size_MHz": 3.36, "highest_NQR_line_MHz": 0.948}, "Te1": {"Vzz_1e21_V_per_m2": -7.17, "asymmetry": 0.96}, "Te2": {"Vzz_1e21_V_per_m2": 2.0, "asymmetry": 0.61}, "Te3": {"Vzz_1e21_V_per_m2": 4.12, "asymmetry": 0.23}}}, "ground_state": {"method": "r²SCAN+rVV10", "program": "dft", "energy_above_hull_meV_per_atom": 23, "magnetic_order": "none"}, "notes_on_the_results": {"notes": ["Where the asymmetry is near 1, Vzz's sign and axis say little."]}, "run_times": {"this_property": ["r²SCAN+rVV10 single point with electric field gradients (12 atoms, 100 k-points): 17 s on 16 vCPUs (Intel Xeon)."]}}